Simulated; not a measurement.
{"formula": "Ca3Cu2Zn2As4", "space_group": "P-3m1", "property": "point defect", "of": {"defect": "Cu vacancy"}, "method": {"name": "r²SCAN supercell at one k-point, searched from several starting structures in PBEsol, corrected for its size, and set against HSE06's band edges", "program": "VASP 6.6.1, with our DFT code for the band edges and the permittivity, and pydefect 0.10.1 for the correction"}, "caution": "Some of these results are doubtful; see the notes after them.", "structure": {"cell": {"a": 4.155, "c": 14.911}, "sites": [["Ca", "1a", 0, 0, 0], ["Ca", "2c", 0, 0, 0.2661], ["Cu", "2d", "1/3", "2/3", 0.1347], ["Zn", "2d", "1/3", "2/3", 0.5616], ["As", "2d", "1/3", "2/3", 0.3876], ["As", "2d", "1/3", "2/3", 0.8669]], "relaxed_in": "r²SCAN", "starting_structure": "a calculated one from the Open Quantum Materials Database"}, "values": {"host_band_gap_eV": 0.67, "stable_charges": [0, -1], "transition_levels": [{"charges": "0/-1", "above_valence_band_eV": 0.01, "below_conduction_band_eV": 0.66, "kind": "shallow acceptor"}], "formation_energy_with_fermi_level_at_valence_band_top_eV": {"0": -0.11, "-1": -0.1}, "formation_energy_with_fermi_level_in_mid_gap_eV": -0.44, "growth_for_these_energies": {"favours_the_defect": "most", "chemical_potentials_from_elements_at_0_K_eV": {"Cu": -0.27}, "in_equilibrium_with": ["solid Ca₂CuZn₂As₃ (structure by analogy)", "solid CaAs from the Materials Project"]}, "opposite_growth": {"chemical_potentials_from_elements_at_0_K_eV": {"Cu": 0.0}, "in_equilibrium_with": ["elemental Cu"], "adds_to_formation_energy_eV": 0.27}}, "ground_state": {"method": "r²SCAN", "program": "our DFT code", "energy_above_hull_meV_per_atom": 0, "magnetic_order": "none"}, "notes_on_the_results": {"notes": ["Its formation energy is below zero at every Fermi level, so either the crystal takes up this defect in bulk, or a competing phase that would limit it isn't listed.", "Charges from +1 to −1 were calculated, in a supercell of 77 atoms whose images lie 11.0 Å apart. There, at one mean-value k-point, away from Γ, VASP relaxed six defect structures with PBEsol, and then, with r²SCAN, the best at each charge that the defect held. A relaxation stops, often at its first step in the second functional, once it is predicted to gain under 4 meV more in the first or 8 meV in the second, and that gain is counted. One that runs out of steps may have up to 50 meV left. The size correction (after Kumagai and Oba) uses a static permittivity of 17 to 21 by axis, from our DFT code's perturbation theory with r²SCAN. That functional gives this crystal a direct gap of only 0.21 eV, so the permittivity is a rough one, from a coarse k-mesh that avoids the points of high symmetry.", "Aligned by the mean electrostatic potential, HSE06's valence-band top lies 0.24 eV below r²SCAN's, and its conduction-band bottom 0.21 eV above r²SCAN's, whose gap is 0.21 eV with the supercell's settings. Unless it is said below, a deep level stays put while those edges move, so its depth changes by that edge's shift.", "The level (0/−1) is shallow: no deeper state of its hole was found by a search that began in PBEsol, and a hydrogen-like model with a calculated band mass of 0.25 free-electron masses binds it by under 0.01 eV.", "At a charge of −1, its 3 nearest As (at first 2.40 Å away) move by under 0.05 Å on average.", "With the Fermi level at the valence-band top, the formation energy is 0.82 eV at a charge of +1. By these runs that charge is never stable, and in a larger cell the defect may not keep it.", "The remaining notes are on the crystal's structure and ground state.", "In r²SCAN, a gap as narrow as this crystal's is often half the real one, or less."], "on_the_method": {"known_error": "This sort of defect wasn't checked systematically, but donors' levels deeper than 0.1 eV were 0.4 eV from measured ones on average, and anion vacancies' 0.6 eV; formation energies were 0.5 eV off for Schottky and Frenkel pairs, nearly all in halides, and a like calculation of neutral oxygen vacancies was 0.8 eV off."}}, "run_times": {"this_property": ["Our DFT code, r²SCAN single point (11 atoms, 72 k-points): 8 s on 4 vCPUs (AMD EPYC).", "Our DFT code, HSE06 single point with band energies, 3 runs (11 atoms, 98 k-points): from 69 s (bands at 1 k-point) to 2.2 min (bands at 4 k-points) on 16 vCPUs (AMD EPYC), summing to 4.7 min.", "Our DFT code, r²SCAN single point with band energies (11 atoms, 98 k-points, bands at 4 k-points): 7 s on 4 vCPUs (AMD EPYC).", "Our DFT code, r²SCAN DFPT permittivity and Born charges with their ground state (11 atoms, 54 k-points): 3.0 min on 16 vCPUs (AMD EPYC).", "Our DFT code, r²SCAN DFPT Γ-point phonons with their ground state (11 atoms, 54 k-points): 8.1 min on 16 vCPUs (AMD EPYC).", "pydefect, finite-size charge corrections, 7 runs: 2 to 3 s each on 4 vCPUs (AMD EPYC), summing to 15 s.", "Its runs, timed or not, include those on the perfect crystal, and any on an element, but not those behind its hull of competing phases."]}}